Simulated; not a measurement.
{"formula": "Zr3Fe5P4", "space_group": "Pm", "property": "altermagnetism and spin splitting", "method": {"name": "r²SCAN", "program": "dft", "known_error": "Its classing of a given order agreed with a second analysis for all 137 antiferromagnets in our tests, so it is as sure as the calculated order and structure."}, "notes": ["The remaining notes are on the crystal's structure and ground state.", "r²SCAN puts the magnetic metals Cr, Fe and Co too low in energy beside many of their compounds, so one that has been made can seem unstable, most of all where that element is among its competing phases.", "In square sheets of Fe in tetrahedra, r²SCAN gives moments that are too large, and often a gap. Real crystals with such sheets are mostly metals, with smaller moments or, as in FeSe and LiFeAs, no magnetic order.", "r²SCAN can give a metal moments that are too large, or that the real one lacks, and can choose the wrong order."], "caution": "The crystal's structure or ground state is in some doubt; see the notes after the results.", "values": {"is_altermagnet": false, "largest_spin_moment_within_a_sphere_μB": 2.88}, "structure": {"cell": {"a": 6.251, "b": 3.671, "c": 7.18, "beta": 92.26}, "sites": [["Zr", "1a", 0, 0, 0], ["Zr", "1a", 0.4882, 0, 0.8477], ["Zr", "1b", 0.5467, 0.5, 0.4809], ["Fe", "1a", 0.3802, 0, 0.2255], ["Fe", "1a", 0.8868, 0, 0.6025], ["Fe", "1b", 0.0504, 0.5, 0.3319], ["Fe", "1b", 0.152, 0.5, 0.7164], ["Fe", "1b", 0.6696, 0.5, 0.1137], ["P", "1a", 0.242, 0, 0.5196], ["P", "1a", 0.7502, 0, 0.2866], ["P", "1b", 0.3041, 0.5, 0.0658], ["P", "1b", 0.7872, 0.5, 0.804]], "relaxed_in": "r²SCAN", "starting_structure": "a guess, made by putting other elements into another crystal's structure, and relaxing or resizing it with learned potentials"}, "ground_state": {"method": "r²SCAN", "program": "dft", "energy_above_hull_meV_per_atom": 70, "magnetic_order": "antiferromagnetic", "kind_of_order_is_decided_in_this_method": false}, "notes_on_the_results": {"notes": ["In the calculated order, spins are parallel out to 2.58 Å, and opposed in all of the Fe1–Fe5 pairs at 2.72 Å and in all of the Fe3–Fe5 pairs at 2.80 Å. An element's sites are numbered as they come in the structure. The real crystal's pattern can be another.", "It isn't an altermagnet, since a translation takes one spin's atoms to the other's, which makes the two spins' bands the same at every k-point. None of the orders that were searched is one.", "The remaining notes are on the crystal's structure and ground state.", "The magnetic order is undecided, since the lowest states are too close to rank with confidence.", "Against the structure on which the magnetic orders were first compared, the lowest one's relaxation strains the crystal by up to 1.4% and shifts atoms by up to 0.10 Å."]}}